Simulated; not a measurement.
{"series": "Loss of OiPr from MCl2(OiPr) as a radical, in the gas", "what_changes": "the central atom, M", "about": "These values are gathered from the members' own records, and the series may have further members that aren't given here. A pair of members is compared in the methods that have both. The methods disagree on it if two put it in opposite orders, each by more than any stated margin, and it's otherwise too close to tell if one is within that margin. Signs are counted likewise. A percentage is null where the mean size is within the margin. Agreement between methods doesn't show that they're right.", "quantities": [{"quantity": "the reaction's enthalpy at 298 K, in kJ/mol", "methods_and_checks": [{"for": ["ScCl2(OiPr)", "YCl2(OiPr)", "LaCl2(OiPr)"], "about": "Single points, in Gaussian bases, on PBE0-D3(BJ) structures, with shared vibrational and spin–orbit terms. CCSD(T) is in a triple-zeta basis, with MP2's correction to quadruple zeta. A member may never have been made. The check that follows covers only the members that are marked as within it. On 30 measured transition metals' bond enthalpies (nearly all to F, Cl or methyl, and none of them to Zr or Hf), ωB97M-V is off by a mean of 18 kJ/mol (4.8%), and passes the marks that were set beforehand."}, {"for": ["BCl2(OiPr)", "AlCl2(OiPr)", "GaCl2(OiPr)", "PCl2(OiPr)", "AsCl2(OiPr)", "SbCl2(OiPr)", "BiCl2(OiPr)"], "about": "Single points, in Gaussian bases, on PBE0-D3(BJ) structures, with shared vibrational and spin–orbit terms. CCSD(T) is in a triple-zeta basis, with MP2's correction to quadruple zeta. A member may never have been made. The check that follows covers only the members that are marked as within it. On 36 measured main-group bond enthalpies (nearly all to H, halogens or alkyls, and none of them to Ga or In), ωB97M-V is off by a mean of 10 kJ/mol (3.1%), and passes the marks that were set beforehand."}], "members": [{"member": "ScCl2(OiPr)", "note": "ωB97M-V's reaction energy is 29 kJ/mol below CCSD(T)'s 525 (both electronic), so the main value is unsure.", "ωB97M-V": 485.6, "PBE0-D3(BJ)": 477.7, "r²SCAN-D4": 480.9, "ωB97M(2)": 501.2, "CCSD(T)": 514.1}, {"member": "YCl2(OiPr)", "ωB97M-V": 499.3, "PBE0-D3(BJ)": 478.2, "r²SCAN-D4": 477.3, "ωB97M(2)": 495.7, "CCSD(T)": 505.9}, {"member": "LaCl2(OiPr)", "ωB97M-V": 501.8, "PBE0-D3(BJ)": 478.5, "r²SCAN-D4": 475.5, "ωB97M(2)": 497.6, "CCSD(T)": 498.1}, {"member": "BCl2(OiPr)", "ωB97M-V": 579.8, "PBE0-D3(BJ)": 552.1, "r²SCAN-D4": 538.5, "ωB97M(2)": 580.8, "CCSD(T)": 577.7}, {"member": "AlCl2(OiPr)", "ωB97M-V": 480.1, "PBE0-D3(BJ)": 449.6, "r²SCAN-D4": 448.8, "ωB97M(2)": 478.5, "CCSD(T)": 485.2}, {"member": "GaCl2(OiPr)", "ωB97M-V": 359.9, "PBE0-D3(BJ)": 344.5, "r²SCAN-D4": 342.3, "ωB97M(2)": 374.6, "CCSD(T)": 380.6}, {"member": "PCl2(OiPr)", "ωB97M-V": 376.4, "PBE0-D3(BJ)": 353.0, "r²SCAN-D4": 347.1, "ωB97M(2)": 381.4, "CCSD(T)": 377.6}, {"member": "AsCl2(OiPr)", "ωB97M-V": 314.5, "PBE0-D3(BJ)": 301.9, "r²SCAN-D4": 298.8, "ωB97M(2)": 327.9, "CCSD(T)": 322.8}, {"member": "SbCl2(OiPr)", "ωB97M-V": 309.4, "PBE0-D3(BJ)": 297.2, "r²SCAN-D4": 295.9, "ωB97M(2)": 323.2, "CCSD(T)": 320.5}, {"member": "BiCl2(OiPr)", "ωB97M-V": 256.7, "PBE0-D3(BJ)": 248.6, "r²SCAN-D4": 249.0, "ωB97M(2)": 272.2, "CCSD(T)": 271.2}], "agreement": {"margin": 4.0, "all methods": {"on_each_member's_sign": {"agree": 10, "disagree": 0}, "on_each_pair's_order": {"agree": 40, "disagree": 2, "too_close_to_tell": 3}}, "PBE0-D3(BJ) against ωB97M-V": {"on_each_member's_sign": {"agree": 10, "disagree": 0}, "on_each_pair's_order": {"agree": 42, "disagree": 0, "too_close_to_tell": 3}, "mean_difference": -18.2, "mean_absolute_difference_as_percent_of_the_mean_size": 4.4, "mean_absolute_difference_in_changes_between_members_as_percent_of_their_mean_size": 7.7}, "r²SCAN-D4 against ωB97M-V": {"on_each_member's_sign": {"agree": 10, "disagree": 0}, "on_each_pair's_order": {"agree": 41, "disagree": 1, "too_close_to_tell": 3}, "mean_difference": -20.9, "mean_absolute_difference_as_percent_of_the_mean_size": 5.0, "mean_absolute_difference_in_changes_between_members_as_percent_of_their_mean_size": 10.8}, "ωB97M(2) against ωB97M-V": {"on_each_member's_sign": {"agree": 10, "disagree": 0}, "on_each_pair's_order": {"agree": 42, "disagree": 1, "too_close_to_tell": 2}, "mean_difference": 6.96, "mean_absolute_difference_as_percent_of_the_mean_size": 2.1, "mean_absolute_difference_in_changes_between_members_as_percent_of_their_mean_size": 7.8}, "CCSD(T) against ωB97M-V": {"on_each_member's_sign": {"agree": 10, "disagree": 0}, "on_each_pair's_order": {"agree": 40, "disagree": 2, "too_close_to_tell": 3}, "mean_difference": 9.02, "mean_absolute_difference_as_percent_of_the_mean_size": 2.4, "mean_absolute_difference_in_changes_between_members_as_percent_of_their_mean_size": 9.5}}}, {"quantity": "the length of the bond that breaks, in Å", "methods_and_checks": ["Relaxed in PBE0-D3(BJ), in the DFT code. On 33 measured gas-phase bond lengths, PBE0-D3(BJ) is off by a mean of 0.009 Å (0.5%), and passes the marks that were set beforehand."], "members": [{"member": "ScCl2(OiPr)", "PBE0-D3(BJ)": 1.815}, {"member": "YCl2(OiPr)", "PBE0-D3(BJ)": 1.967}, {"member": "LaCl2(OiPr)", "PBE0-D3(BJ)": 2.072}, {"member": "BCl2(OiPr)", "PBE0-D3(BJ)": 1.329}, {"member": "AlCl2(OiPr)", "PBE0-D3(BJ)": 1.663}, {"member": "GaCl2(OiPr)", "PBE0-D3(BJ)": 1.75}, {"member": "PCl2(OiPr)", "PBE0-D3(BJ)": 1.584}, {"member": "AsCl2(OiPr)", "PBE0-D3(BJ)": 1.736}, {"member": "SbCl2(OiPr)", "PBE0-D3(BJ)": 1.919}, {"member": "BiCl2(OiPr)", "PBE0-D3(BJ)": 2.021}]}]}